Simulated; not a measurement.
{"material": "amorphous B₂Si₂O₇ on SiGe", "family": "amorphous insulators on silicon, germanium and other cubic channels", "design": {"channel": "SiGe", "host": "B", "guest": "Si", "share": 0.5, "nitrogen": 0}, "what": "one periodic stack of amorphous B₂Si₂O₇ and SiGe(001), with two interfaces", "formula": "B26Ge44O107Si70", "method": "A stack is periodic, with two abrupt interfaces on SiGe(001), and has no native oxide, interlayer, hydrogen or fixed charge. The insulator has just enough extra anions to take the electrons of the faces' cut bonds. The channel is an unstrained, ordered cell of eight atoms, and not a random alloy. The insulator was melted and quenched between the faces by the learned potential PET-MAD, with every mass set to 25 u, under restraints that keep the channel whole, its back bonds free of anions, the anions apart and the film unpolarised. Then r²SCAN relaxed it for up to about eight steps at one k-point, with the channel's inner planes held, and lined up the two sides by the potentials at their atoms. The insulator's edges are medians over 6 cells of the glass alone, which PET-MAD quenched and r²SCAN relaxed. They are from PBE0 with 1/ε∞ of exact exchange, in one snapshot of PET-MAD's zero-point and 300 K vibrations. The channel's edges are HSE06's at r²SCAN's lattice, with the valence edge raised as spin–orbit coupling raises r²SCAN's. The code is our DFT code, but for the channel's lattice and spin–orbit shift and the glass's ε∞, which are VASP's.", "check_against_measurements": {"summary": "This method failed its check, against internal photoemission from one group on 12 channels and photoemission from seven groups on silicon. Between channels, a change in the insulator's conduction edge over the channel's valence edge was 0.68 eV off (root mean square), where 0.5 was allowed and predicting no change gives 0.70. A change of insulator was 0.69 eV off for electrons, against 0.64, and 0.87 for holes, against 0.92. Without silica, both were about twice as far off as predicting no change. Against internal photoemission, the conduction edges of insulators other than silica lay 0.5 eV too low on silicon, on average, and 0.5 eV too high on germanium. Barriers for holes were 0.7 eV too high on average, and Al₂O₃'s and HfO₂'s on silicon 0.9 to 2.3 eV too high. Nine of the alloy channels weren't compared, SiGe among them. The channel's gap, which the barrier for electrons subtracts, is unchecked, as are the density, the permittivity and the bonds.", "properties": {}}, "caveats": ["The potential feels no long-range field, and it sets where the ions near the interface end up, and so the interface's dipole. Melting eight pairs again in r²SCAN moved their mean barriers by up to 0.7 eV, and the standard errors leave that out.", "A stack has a gap if r²SCAN gives it over 0.3 eV at its one k-point. The others are averaged in, and the mean is unsound if they are the majority.", "By our own rule, a cell is partly crystallised if its cations' strongest Bragg peak is over half a perfect crystal's. Glassy ones have 0.15 to 0.4 of it, and some lie between.", "The hybrid's gaps of these glasses can miss those of real films by about 2 eV either way. Silica's is 9.9 eV against a measured 8.9 (Afanas'ev and Stesmans, 2000)."], "this_stack": {"electron_barrier_ev": 5.567, "hole_barrier_ev": 3.978, "r2scan_gap_at_one_k_point_ev": 0.887}, "mean_of_all_stacks": {"electron_barrier_ev": 4.119, "hole_barrier_ev": 5.427, "percent_with_a_gap": 90.0}, "partly_crystallised": false, "strongest_bragg_peak_of_the_cations": 0.144, "mean_atom_of_the_channel_faces": {"bonds_to_insulator_anions": 2.0, "bonds_to_insulator_cations": 0.062, "bonds_along_the_face": 0.0, "share_with_under_four_bonds": 0.0}, "largest_force_left_ev_angstrom": 0.13, "quench_ps": 13.8, "structure_from_learned_potential": {"lattice_angstrom": [[11.106, 0.0, 0.0], [0.0, 11.106, 0.0], [0.0, 0.0, 32.584]], "sites_fractional": [["Si", 0.0174, 0.0046, 0.4339], ["Ge", 0.2243, 0.2175, 0.4334], ["Si", 0.98, 0.496, 0.4296], ["Ge", 0.2891, 0.7861, 0.4245], ["Si", 0.4944, 0.9923, 0.4157], ["Ge", 0.7169, 0.2143, 0.4237], ["Si", 0.5288, 0.5403, 0.4275], ["Ge", 0.7563, 0.7405, 0.4284], ["Si", 0.1103, 0.3671, 0.39], ["Ge", 0.3704, 0.1312, 0.3823], ["Si", 0.1247, 0.8814, 0.3861], ["Ge", 0.3848, 0.6284, 0.3832], ["Si", 0.6119, 0.3772, 0.3863], ["Ge", 0.8854, 0.1123, 0.3864], ["Si", 0.633, 0.8716, 0.3821], ["Ge", 0.8857, 0.6261, 0.3824], ["Si", 0.0003, 0.2481, 0.3427], ["Ge", 0.2452, 0.0014, 0.3407], ["Si", 0.0086, 0.7533, 0.3419], ["Ge", 0.2427, 0.4968, 0.3453], ["Si", 0.5, 0.2535, 0.3412], ["Ge", 0.7516, 0.001, 0.3408], ["Si", 0.5069, 0.7506, 0.3399], ["Ge", 0.7473, 0.4989, 0.3426], ["Si", 0.1223, 0.125, 0.2982], ["Ge", 0.3778, 0.375, 0.2982], ["Si", 0.1223, 0.625, 0.2982], ["Ge", 0.3778, 0.875, 0.2982], ["Si", 0.6223, 0.125, 0.2982], ["Ge", 0.8778, 0.375, 0.2982], ["Si", 0.6223, 0.625, 0.2982], ["Ge", 0.8778, 0.875, 0.2982], ["Si", 0.0027, 0.0, 0.2556], ["Ge", 0.2472, 0.25, 0.2556], ["Si", 0.0027, 0.5, 0.2556], ["Ge", 0.2472, 0.75, 0.2556], ["Si", 0.5027, 0.0, 0.2556], ["Ge", 0.7472, 0.25, 0.2556], ["Si", 0.5027, 0.5, 0.2556], ["Ge", 0.7472, 0.75, 0.2556], ["Si", 0.1223, 0.375, 0.213], ["Ge", 0.3778, 0.125, 0.213], ["Si", 0.1223, 0.875, 0.213], ["Ge", 0.3778, 0.625, 0.213], ["Si", 0.6223, 0.375, 0.213], ["Ge", 0.8778, 0.125, 0.213], ["Si", 0.6223, 0.875, 0.213], ["Ge", 0.8778, 0.625, 0.213], ["Si", 0.0027, 0.25, 0.1704], ["Ge", 0.2472, 0.0, 0.1704], ["Si", 0.0027, 0.75, 0.1704], ["Ge", 0.2472, 0.5, 0.1704], ["Si", 0.5027, 0.25, 0.1704], ["Ge", 0.7472, 0.0, 0.1704], ["Si", 0.5027, 0.75, 0.1704], ["Ge", 0.7472, 0.5, 0.1704], ["Si", 0.1223, 0.125, 0.1278], ["Ge", 0.3778, 0.375, 0.1278], ["Si", 0.1223, 0.625, 0.1278], ["Ge", 0.3778, 0.875, 0.1278], ["Si", 0.6223, 0.125, 0.1278], ["Ge", 0.8778, 0.375, 0.1278], ["Si", 0.6223, 0.625, 0.1278], ["Ge", 0.8778, 0.875, 0.1278], ["Si", 0.0083, 0.9957, 0.085], ["Ge", 0.2472, 0.2468, 0.0857], ["Si", 0.0062, 0.4986, 0.0864], ["Ge", 0.2509, 0.7433, 0.0848], ["Si", 0.5058, 1.0, 0.0861], ["Ge", 0.7513, 0.2442, 0.0861], ["Si", 0.5077, 0.498, 0.0868], ["Ge", 0.7493, 0.7472, 0.0848], ["Si", 0.1365, 0.3844, 0.0447], ["Ge", 0.382, 0.1253, 0.0442], ["Si", 0.1222, 0.8657, 0.0424], ["Ge", 0.3859, 0.6154, 0.0436], ["Si", 0.6178, 0.3646, 0.0455], ["Ge", 0.8943, 0.1296, 0.0445], ["Si", 0.6289, 0.8778, 0.044], ["Ge", 0.8774, 0.6169, 0.0442], ["Si", 0.9986, 0.2791, 0.0047], ["Ge", 0.2777, 0.9721, 0.0046], ["Si", 0.0166, 0.719, 0.0028], ["Ge", 0.3152, 0.4378, 0.0034], ["Si", 0.5198, 0.228, 0.0], ["Ge", 0.7457, 0.0245, 0.0038], ["Si", 0.4924, 0.7645, 0.0053], ["Ge", 0.7667, 0.4625, 0.0047], ["Si", 0.2379, 0.218, 0.8607], ["O", 0.684, 0.4034, 0.8794], ["O", 0.3675, 0.5244, 0.825], ["O", 0.867, 0.1495, 0.7207], ["B", 0.2916, 0.6969, 0.6381], ["O", 0.4652, 0.5141, 0.4712], ["O", 0.6682, 0.455, 0.5078], ["O", 0.0595, 0.8735, 0.5123], ["B", 0.9622, 0.6326, 0.5695], ["O", 0.2615, 0.7508, 0.4754], ["O", 0.9972, 0.9273, 0.9236], ["O", 0.3872, 0.8578, 0.9918], ["O", 0.8437, 0.898, 0.5416], ["O", 0.9609, 0.7099, 0.689], ["O", 0.6023, 0.1867, 0.8884], ["Si", 0.4363, 0.7218, 0.7488], ["B", 0.8337, 0.708, 0.8048], ["B", 0.0192, 0.4325, 0.8417], ["B", 0.3652, 0.2665, 0.513], ["B", 0.8882, 0.2576, 0.7378], ["O", 0.8115, 0.7494, 0.4788], ["Si", 0.9659, 0.6918, 0.7379], ["Si", 0.3034, 0.4231, 0.7966], ["O", 0.0068, 0.5147, 0.5712], ["O", 0.1475, 0.2429, 0.8992], ["O", 0.8506, 0.5556, 0.9079], ["B", 0.2392, 0.6957, 0.5111], ["O", 0.9539, 0.3468, 0.8613], ["Si", 0.5237, 0.4696, 0.5146], ["O", 0.8155, 0.3068, 0.7676], ["O", 0.9953, 0.1804, 0.8179], ["B", 0.0823, 0.494, 0.7714], ["O", 0.082, 0.5674, 0.457], ["O", 0.9194, 0.9453, 0.7297], ["O", 0.5031, 0.5633, 0.5515], ["Si", 0.0776, 0.06, 0.8139], ["Si", 0.1537, 0.8818, 0.5492], ["O", 0.6386, 0.6307, 0.4361], ["Si", 0.8859, 0.0196, 0.9153], ["Si", 0.4881, 0.6767, 0.5825], ["O", 0.0911, 0.8785, 0.5938], ["O", 0.1608, 0.9068, 0.7009], ["O", 0.6138, 0.2858, 0.8123], ["B", 0.3706, 0.3583, 0.6588], ["O", 0.2167, 0.5738, 0.5141], ["B", 0.5434, 0.6793, 0.9278], ["O", 0.6307, 0.1338, 0.9971], ["O", 0.2045, 0.4943, 0.769], ["O", 0.0303, 0.4256, 0.8012], ["O", 0.3005, 0.8949, 0.898], ["O", 0.5997, 0.6873, 0.6136], ["O", 0.983, 0.0629, 0.5974], ["O", 0.1985, 0.0904, 0.8407], ["O", 0.4738, 0.5837, 0.7373], ["O", 0.9868, 0.2539, 0.6456], ["B", 0.0596, 0.2049, 0.9246], ["Si", 0.3032, 0.7505, 0.8986], ["Si", 0.4841, 0.4385, 0.7311], ["O", 0.7983, 0.0169, 0.7913], ["O", 0.925, 0.8964, 0.6381], ["O", 0.3953, 0.3688, 0.7634], ["Si", 0.9369, 0.6127, 0.873], ["O", 0.55, 0.8128, 0.7453], ["B", 0.1312, 0.5169, 0.4919], ["O", 0.2055, 0.6212, 0.6539], ["B", 0.6418, 0.7481, 0.6473], ["O", 0.6895, 0.4694, 0.9581], ["O", 0.3681, 0.2352, 0.6539], ["O", 0.9362, 0.6779, 0.6073], ["Si", 0.6749, 0.2736, 0.8565], ["O", 0.2254, 0.007, 0.5433], ["O", 0.7925, 0.0044, 0.9533], ["O", 0.1919, 0.1512, 0.6217], ["O", 0.2432, 0.3235, 0.8268], ["O", 0.0156, 0.5593, 0.7459], ["B", 0.9786, 0.8071, 0.9241], ["O", 0.8698, 0.3584, 0.5327], ["O", 0.2517, 0.0209, 0.9539], ["Si", 0.7862, 0.0353, 0.7403], ["O", 0.0549, 0.5298, 0.8654], ["B", 0.6072, 0.0329, 0.487], ["O", 0.2715, 0.5147, 0.9563], ["O", 0.0953, 0.4524, 0.6715], ["O", 0.8683, 0.6121, 0.8291], ["O", 0.3187, 0.7756, 0.7256], ["O", 0.9561, 0.1477, 0.9127], ["O", 0.6617, 0.1358, 0.7481], ["O", 0.9502, 0.6908, 0.5332], ["Si", 0.8492, 0.9427, 0.829], ["O", 0.4743, 0.2527, 0.9535], ["O", 0.9809, 0.7423, 0.8893], ["O", 0.1169, 0.0248, 0.7682], ["O", 0.0888, 0.4071, 0.5045], ["O", 0.8665, 0.4471, 0.4572], ["O", 0.4005, 0.9005, 0.4372], ["O", 0.7191, 0.0231, 0.502], ["Si", 0.9198, 0.823, 0.5057], ["Si", 0.8984, 0.7545, 0.647], ["Si", 0.0595, 0.9217, 0.7378], ["O", 0.2764, 0.6937, 0.8551], ["Si", 0.5146, 0.9394, 0.5544], ["O", 0.2834, 0.4241, 0.6388], ["O", 0.0596, 0.7866, 0.7588], ["O", 0.0742, 0.2287, 0.9661], ["B", 0.1986, 0.6112, 0.9586], ["O", 0.4496, 0.4142, 0.6838], ["O", 0.9866, 0.3223, 0.7251], ["Si", 0.6721, 0.2694, 0.7657], ["O", 0.1182, 0.6177, 0.9915], ["O", 0.2953, 0.8095, 0.6545], ["Si", 0.0603, 0.3147, 0.6831], ["O", 0.2038, 0.7081, 0.933], ["O", 0.4464, 0.0331, 0.9223], ["O", 0.6222, 0.6217, 0.9032], ["O", 0.458, 0.3429, 0.5238], ["O", 0.5708, 0.8114, 0.6738], ["B", 0.9165, 0.2445, 0.8411], ["O", 0.8088, 0.9851, 0.8754], ["O", 0.5732, 0.7077, 0.9682], ["O", 0.3986, 0.722, 0.7973], ["O", 0.5883, 0.0798, 0.4469], ["O", 0.6543, 0.959, 0.5685], ["O", 0.5088, 0.9913, 0.5067], ["Si", 0.4751, 0.1727, 0.9108], ["O", 0.9967, 0.9506, 0.832], ["B", 0.3336, 0.9823, 0.9245], ["O", 0.434, 0.7099, 0.9142], ["O", 0.1837, 0.2361, 0.6889], ["O", 0.7428, 0.2544, 0.4749], ["O", 0.3699, 0.2169, 0.881], ["O", 0.1152, 0.1049, 0.451], ["Si", 0.7135, 0.5097, 0.9108], ["O", 0.8383, 0.7026, 0.7632], ["B", 0.7417, 0.9603, 0.5384], ["O", 0.2356, 0.7606, 0.5466], ["B", 0.6113, 0.8573, 0.7117], ["B", 0.2485, 0.2027, 0.6545], ["O", 0.7589, 0.736, 0.6569], ["O", 0.7995, 0.8065, 0.8266], ["O", 0.333, 0.1877, 0.5425], ["B", 0.9986, 0.9453, 0.6096], ["O", 0.8029, 0.2092, 0.8496], ["O", 0.3675, 0.6569, 0.6086], ["Si", 0.007, 0.3908, 0.546], ["Si", 0.0531, 0.1846, 0.6081], ["B", 0.1954, 0.4996, 0.6539], ["O", 0.3121, 0.273, 0.4748], ["O", 0.8872, 0.3635, 0.991], ["O", 0.4145, 0.0187, 0.5775], ["B", 0.3225, 0.0719, 0.555], ["O", 0.9254, 0.9277, 0.4608], ["O", 0.0601, 0.2772, 0.5701], ["O", 0.9473, 0.7574, 0.9616], ["O", 0.4855, 0.7982, 0.5548], ["Si", 0.7867, 0.3825, 0.4934], ["B", 0.2561, 0.8307, 0.6942], ["O", 0.7009, 0.9372, 0.7151], ["O", 0.6135, 0.3804, 0.7395], ["B", 0.3484, 0.6463, 0.8246]]}, "structure_after_r2scan": {"lattice_angstrom": [[11.106, 0.0, 0.0], [0.0, 11.106, 0.0], [0.0, 0.0, 32.584]], "sites_fractional": [["Si", 0.0127, 0.0062, 0.4305], ["Ge", 0.2174, 0.2218, 0.4306], ["Si", 0.9714, 0.498, 0.4276], ["Ge", 0.2852, 0.7876, 0.424], ["Si", 0.4889, 0.9957, 0.412], ["Ge", 0.714, 0.2189, 0.4214], ["Si", 0.5235, 0.54, 0.4241], ["Ge", 0.7479, 0.7435, 0.4256], ["Si", 0.1035, 0.3681, 0.3892], ["Ge", 0.3639, 0.1358, 0.3807], ["Si", 0.1233, 0.8803, 0.3855], ["Ge", 0.3777, 0.6302, 0.3821], ["Si", 0.6092, 0.3771, 0.3848], ["Ge", 0.8793, 0.1163, 0.3855], ["Si", 0.6284, 0.8734, 0.3804], ["Ge", 0.8811, 0.631, 0.381], ["Si", 0.9975, 0.2475, 0.3416], ["Ge", 0.244, 0.9993, 0.3398], ["Si", 0.0083, 0.7537, 0.3408], ["Ge", 0.2399, 0.4952, 0.3445], ["Si", 0.4982, 0.2529, 0.34], ["Ge", 0.7505, 0.0004, 0.3398], ["Si", 0.5038, 0.7493, 0.3392], ["Ge", 0.7466, 0.4981, 0.3418], ["Si", 0.1223, 0.125, 0.2982], ["Ge", 0.3778, 0.375, 0.2982], ["Si", 0.1223, 0.625, 0.2982], ["Ge", 0.3778, 0.875, 0.2982], ["Si", 0.6223, 0.125, 0.2982], ["Ge", 0.8778, 0.375, 0.2982], ["Si", 0.6223, 0.625, 0.2982], ["Ge", 0.8778, 0.875, 0.2982], ["Si", 0.0027, 0.0, 0.2556], ["Ge", 0.2472, 0.25, 0.2556], ["Si", 0.0027, 0.5, 0.2556], ["Ge", 0.2472, 0.75, 0.2556], ["Si", 0.5027, 0.0, 0.2556], ["Ge", 0.7472, 0.25, 0.2556], ["Si", 0.5027, 0.5, 0.2556], ["Ge", 0.7472, 0.75, 0.2556], ["Si", 0.1223, 0.375, 0.213], ["Ge", 0.3778, 0.125, 0.213], ["Si", 0.1223, 0.875, 0.213], ["Ge", 0.3778, 0.625, 0.213], ["Si", 0.6223, 0.375, 0.213], ["Ge", 0.8778, 0.125, 0.213], ["Si", 0.6223, 0.875, 0.213], ["Ge", 0.8778, 0.625, 0.213], ["Si", 0.0027, 0.25, 0.1704], ["Ge", 0.2472, 0.0, 0.1704], ["Si", 0.0027, 0.75, 0.1704], ["Ge", 0.2472, 0.5, 0.1704], ["Si", 0.5027, 0.25, 0.1704], ["Ge", 0.7472, 0.0, 0.1704], ["Si", 0.5027, 0.75, 0.1704], ["Ge", 0.7472, 0.5, 0.1704], ["Si", 0.1223, 0.125, 0.1278], ["Ge", 0.3778, 0.375, 0.1278], ["Si", 0.1223, 0.625, 0.1278], ["Ge", 0.3778, 0.875, 0.1278], ["Si", 0.6223, 0.125, 0.1278], ["Ge", 0.8778, 0.375, 0.1278], ["Si", 0.6223, 0.625, 0.1278], ["Ge", 0.8778, 0.875, 0.1278], ["Si", 0.003, 0.0004, 0.0849], ["Ge", 0.25, 0.2468, 0.085], ["Si", 0.0007, 0.5031, 0.0861], ["Ge", 0.2473, 0.7485, 0.0855], ["Si", 0.5047, 0.0014, 0.0852], ["Ge", 0.749, 0.2458, 0.0853], ["Si", 0.5052, 0.4979, 0.0861], ["Ge", 0.7475, 0.7496, 0.0837], ["Si", 0.1193, 0.3735, 0.0454], ["Ge", 0.3838, 0.1276, 0.0416], ["Si", 0.1191, 0.8726, 0.0424], ["Ge", 0.3908, 0.6298, 0.0444], ["Si", 0.6169, 0.3675, 0.0437], ["Ge", 0.8876, 0.1291, 0.0414], ["Si", 0.6251, 0.8794, 0.041], ["Ge", 0.876, 0.6212, 0.0408], ["Si", 0.9858, 0.2792, 0.0006], ["Ge", 0.2706, 0.9782, 0.0041], ["Si", 0.0173, 0.73, 0.0013], ["Ge", 0.2466, 0.5085, 0.0081], ["Si", 0.523, 0.2305, 0.9974], ["Ge", 0.7398, 0.0245, 1.0], ["Si", 0.4848, 0.7751, 0.0007], ["Ge", 0.7623, 0.4666, 0.0026], ["Si", 0.2288, 0.2246, 0.8577], ["O", 0.6775, 0.4054, 0.8796], ["O", 0.2966, 0.5509, 0.817], ["O", 0.8661, 0.1672, 0.7183], ["B", 0.2753, 0.714, 0.6301], ["O", 0.4543, 0.5186, 0.467], ["O", 0.6521, 0.4576, 0.5032], ["O", 0.0496, 0.8808, 0.509], ["B", 0.9497, 0.6388, 0.5668], ["O", 0.2615, 0.7615, 0.476], ["O", 0.9913, 0.9366, 0.9208], ["O", 0.3721, 0.8591, 0.9877], ["O", 0.8327, 0.9032, 0.5379], ["O", 0.9521, 0.721, 0.6847], ["O", 0.59, 0.1919, 0.8856], ["Si", 0.4241, 0.7309, 0.738], ["B", 0.8244, 0.7132, 0.8002], ["B", 0.0079, 0.4526, 0.8372], ["B", 0.3487, 0.2797, 0.51], ["B", 0.8867, 0.2744, 0.7358], ["O", 0.8026, 0.7523, 0.4757], ["Si", 0.9643, 0.7007, 0.7334], ["Si", 0.2864, 0.4271, 0.7909], ["O", 0.9984, 0.5227, 0.5683], ["O", 0.1312, 0.2501, 0.8941], ["O", 0.8353, 0.5672, 0.9071], ["B", 0.2285, 0.702, 0.5103], ["O", 0.9415, 0.3639, 0.8546], ["Si", 0.509, 0.4798, 0.5117], ["O", 0.8178, 0.3217, 0.7669], ["O", 0.9895, 0.1942, 0.8141], ["B", 0.0794, 0.4905, 0.7617], ["O", 0.0712, 0.5724, 0.4549], ["O", 0.9069, 0.9601, 0.7244], ["O", 0.4937, 0.5846, 0.5451], ["Si", 0.0698, 0.0725, 0.8094], ["Si", 0.1379, 0.8884, 0.5479], ["O", 0.6337, 0.63, 0.4318], ["Si", 0.877, 0.0247, 0.9116], ["Si", 0.479, 0.6975, 0.5769], ["O", 0.0665, 0.8874, 0.5907], ["O", 0.1459, 0.9221, 0.695], ["O", 0.6127, 0.2973, 0.8106], ["B", 0.3666, 0.3666, 0.6606], ["O", 0.2086, 0.5791, 0.511], ["B", 0.5248, 0.6853, 0.9208], ["O", 0.6318, 0.1385, 0.9896], ["O", 0.1922, 0.4462, 0.7535], ["O", 0.0264, 0.455, 0.797], ["O", 0.2896, 0.9152, 0.8962], ["O", 0.5951, 0.7121, 0.6056], ["O", 0.9577, 0.071, 0.5953], ["O", 0.1914, 0.0985, 0.8362], ["O", 0.462, 0.594, 0.724], ["O", 0.9729, 0.2632, 0.6433], ["B", 0.0476, 0.2119, 0.9211], ["Si", 0.2933, 0.7731, 0.8894], ["Si", 0.4865, 0.4498, 0.73], ["O", 0.7908, 0.0348, 0.7875], ["O", 0.8953, 0.8999, 0.633], ["O", 0.4098, 0.3956, 0.7684], ["Si", 0.9168, 0.6244, 0.871], ["O", 0.5368, 0.8229, 0.7349], ["B", 0.1209, 0.5226, 0.4901], ["O", 0.1834, 0.6386, 0.6415], ["B", 0.6329, 0.7647, 0.6416], ["O", 0.6773, 0.4805, 0.9576], ["O", 0.3471, 0.2579, 0.6408], ["O", 0.9132, 0.6822, 0.6035], ["Si", 0.6689, 0.2783, 0.8553], ["O", 0.2161, 0.009, 0.5427], ["O", 0.7836, 0.0005, 0.9492], ["O", 0.1724, 0.1541, 0.6173], ["O", 0.2393, 0.3283, 0.8237], ["O", 0.0351, 0.5764, 0.7375], ["B", 0.9714, 0.8166, 0.9208], ["O", 0.8567, 0.3729, 0.5299], ["O", 0.2384, 0.0303, 0.9541], ["Si", 0.7785, 0.0541, 0.7365], ["O", 0.0381, 0.5474, 0.863], ["B", 0.6009, 0.0434, 0.4825], ["O", 0.2718, 0.5279, 0.953], ["O", 0.0873, 0.4614, 0.6615], ["O", 0.8432, 0.6212, 0.8282], ["O", 0.3048, 0.7844, 0.7158], ["O", 0.9424, 0.1556, 0.9108], ["O", 0.6588, 0.1607, 0.7436], ["O", 0.9418, 0.6963, 0.5299], ["Si", 0.8422, 0.9542, 0.8238], ["O", 0.4688, 0.2663, 0.9527], ["O", 0.9563, 0.7573, 0.8854], ["O", 0.1051, 0.0406, 0.7629], ["O", 0.0776, 0.4128, 0.5024], ["O", 0.8535, 0.4495, 0.453], ["O", 0.3978, 0.9025, 0.4337], ["O", 0.7125, 0.0253, 0.4964], ["Si", 0.9104, 0.8273, 0.5029], ["Si", 0.8793, 0.7573, 0.644], ["Si", 0.0468, 0.9369, 0.7328], ["O", 0.2622, 0.7425, 0.8434], ["Si", 0.5028, 0.9593, 0.55], ["O", 0.3005, 0.4654, 0.6503], ["O", 0.0494, 0.8029, 0.7542], ["O", 0.0674, 0.2378, 0.9623], ["B", 0.2001, 0.6261, 0.9493], ["O", 0.4549, 0.3761, 0.6886], ["O", 0.9819, 0.3428, 0.7214], ["Si", 0.6727, 0.2902, 0.7644], ["O", 0.1309, 0.6354, 0.9872], ["O", 0.2742, 0.8276, 0.646], ["Si", 0.0523, 0.3294, 0.6786], ["O", 0.1933, 0.713, 0.9215], ["O", 0.436, 0.0458, 0.9245], ["O", 0.6037, 0.6201, 0.8987], ["O", 0.4378, 0.3573, 0.5233], ["O", 0.5668, 0.844, 0.6639], ["B", 0.9083, 0.2571, 0.837], ["O", 0.8029, 0.9898, 0.871], ["O", 0.5507, 0.7149, 0.9614], ["O", 0.3886, 0.7245, 0.7863], ["O", 0.5856, 0.0869, 0.4415], ["O", 0.6434, 0.9725, 0.5634], ["O", 0.4993, 0.0123, 0.5021], ["Si", 0.4653, 0.183, 0.9102], ["O", 0.9895, 0.9621, 0.8269], ["B", 0.3224, 0.9962, 0.925], ["O", 0.4212, 0.7216, 0.9035], ["O", 0.1759, 0.2507, 0.6828], ["O", 0.7358, 0.257, 0.4729], ["O", 0.3568, 0.2229, 0.881], ["O", 0.1114, 0.1061, 0.4474], ["Si", 0.7003, 0.5154, 0.9099], ["O", 0.8385, 0.6954, 0.7592], ["B", 0.732, 0.9672, 0.5341], ["O", 0.2151, 0.7636, 0.546], ["B", 0.6011, 0.8792, 0.704], ["B", 0.234, 0.2161, 0.6471], ["O", 0.7421, 0.7306, 0.6561], ["O", 0.793, 0.8197, 0.8173], ["O", 0.3031, 0.199, 0.5366], ["B", 0.9723, 0.9521, 0.6064], ["O", 0.7978, 0.2157, 0.8479], ["O", 0.3623, 0.6736, 0.6042], ["Si", 0.9945, 0.3982, 0.5439], ["Si", 0.0329, 0.1897, 0.6058], ["B", 0.1904, 0.5193, 0.6509], ["O", 0.3085, 0.286, 0.4697], ["O", 0.8795, 0.3675, 0.9856], ["O", 0.4077, 0.0442, 0.573], ["B", 0.3067, 0.0855, 0.5523], ["O", 0.9181, 0.9286, 0.4563], ["O", 0.0403, 0.2804, 0.567], ["O", 0.9551, 0.7601, 0.9584], ["O", 0.4674, 0.8192, 0.549], ["Si", 0.7738, 0.3886, 0.4905], ["B", 0.2395, 0.8458, 0.6864], ["O", 0.6876, 0.9603, 0.7111], ["O", 0.6219, 0.4094, 0.7404], ["B", 0.3166, 0.6711, 0.8141]]}, "definitions": "The barrier for holes is the channel's valence edge less the insulator's, and that for electrons is the insulator's conduction edge less the channel's. By our own rule, the glass's valence edge passes over one filled level for every 20 anions, which in oxides usually puts it 0.2 to 0.7 eV under the highest, and with nitrogen can put it further. Its conduction edge passes over up to as many empty levels that are spread over fewer than ten atoms.", "run_times": ["r²SCAN and HSE06 on the channel's crystal in our DFT code (8 atoms): 40 s on 16 vCPUs (AMD EPYC).", "melt, quench and vibrations of the glass with PET-MAD, 6 runs (121 atoms): 1,122 to 1,188 s each on 4 vCPUs (Intel Xeon).", "r²SCAN relaxation of the glass in our DFT code, 6 runs (121 atoms): 136 to 361 s each on 16 vCPUs (AMD EPYC, Intel Xeon).", "levels of the glass in our DFT code, once with HSE06 and twice with dielectric-dependent PBE0, 6 runs (121 atoms): 180 to 384 s each on 16 vCPUs (AMD EPYC, Intel Xeon).", "melt and quench of the insulator on the channel with PET-MAD, 10 runs (247 atoms): 1,205 to 1,570 s each on 16 vCPUs (AMD EPYC, Intel Xeon).", "r²SCAN relaxation of the stack in our DFT code, 10 runs (247 atoms): 220 to 600 s each on 16 vCPUs (AMD EPYC, Intel Xeon)."]}